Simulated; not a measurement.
{"formula": "K2O2", "space_group": "Cmce", "property": "Seebeck coefficient against doping and temperature", "of": {"carriers": "electrons"}, "method": {"name": "Boltzmann equation at a constant relaxation time, on HSE06's bands with spin–orbit coupling, as our own script fitted them to its levels and r²SCAN's", "program": "The DFT code and BoltzTraP2 26.3.1", "known_error": "In our only tests with gaps over 1 eV in r²SCAN, on three oxides and TiCoSb, whose gaps reach 2.2 eV, it fell short of all 14 measured coefficients, typically by a third."}, "notes": ["BoltzTraP2 interpolated the bands from 178 k-points that symmetry leaves distinct, and misses further points near the edges by about 1 meV.", "Each mass is that of one parabolic band with as many electrons and the same conductivity or Seebeck coefficient.", "The values without an axis are for grains of all orientations side by side.", "While one sign of carrier conducts, the coefficient depends on how the relaxation time changes with energy, and not on its length. The second set of values has scattering in proportion to the density of states, which in doped crystals missed measurements by more, nearly always falling short, and sometimes had the wrong sign.", "The highest power factor is sought among the dopings of 10¹⁷ to 10²¹ per cm³ that give the coefficient the carriers' own sign, and leave the Fermi level within 0.5 eV of the gap.", "Doping only moves the Fermi level in the static crystal's bands, which is crude at 10²¹ per cm³. Phonon drag and polarons are left out, and whether the crystal can be so doped or so heated isn't calculated.", "The remaining notes are on the crystal's structure and ground state.", "The gap in r²SCAN is typically 20 to 30% too narrow, by our tests."], "structure": {"cell": {"a": 6.694, "b": 6.961, "c": 6.45}, "sites": [["K", "8e", 0.25, 0.159, 0.25], ["O", "8f", 0, 0.0874, 0.5687]], "relaxed_in": "r²SCAN", "starting_structure": "a measured one from the Crystallography Open Database"}, "values": {"net_doping_per_cm3": [1e+18, 1e+19, 1e+20, 1e+21], "seebeck_coefficient_microvolt_per_K": {"300 K": [-574, -377, -190, -51], "600 K": [-661, -463, -268, -96], "900 K": [-709, -510, -314, -130]}, "seebeck_coefficient_with_scattering_by_density_of_states_microvolt_per_K": {"300 K": [-520, -324, -147, -41], "600 K": [-622, -424, -234, -80], "900 K": [-676, -478, -283, -108]}, "seebeck_coefficient_by_axis_microvolt_per_K": {"a": {"300 K": [-580, -383, -195, -50], "600 K": [-664, -466, -270, -93], "900 K": [-708, -509, -312, -125]}, "b": {"300 K": [-557, -360, -173, -55], "600 K": [-651, -453, -260, -102], "900 K": [-708, -510, -314, -139]}, "c": {"300 K": [-577, -380, -193, -51], "600 K": [-665, -467, -272, -100], "900 K": [-712, -514, -318, -133]}}, "conductivity_over_relaxation_time_1e18_per_ohm_m_s": {"300 K": [0.024, 0.24, 2.4, 21], "600 K": [0.023, 0.23, 2.2, 21], "900 K": [0.022, 0.22, 2.2, 21]}, "conductivity_over_relaxation_time_by_axis_1e18_per_ohm_m_s": {"a": {"300 K": [0.039, 0.39, 3.9, 37], "600 K": [0.038, 0.38, 3.8, 36], "900 K": [0.037, 0.37, 3.7, 35]}, "b": {"300 K": [0.017, 0.17, 1.6, 12], "600 K": [0.014, 0.14, 1.4, 12], "900 K": [0.013, 0.13, 1.3, 13]}, "c": {"300 K": [0.017, 0.17, 1.6, 15], "600 K": [0.016, 0.16, 1.6, 15], "900 K": [0.016, 0.16, 1.6, 15]}}, "fermi_level_above_the_conduction_band_bottom_eV": {"300 K": [-0.11, -0.05, 0.02, 0.18], "600 K": [-0.27, -0.15, -0.02, 0.18], "900 K": [-0.45, -0.27, -0.09, 0.16]}, "conductivity_mass_in_electron_masses": {"300 K": [1.2, 1.2, 1.2, 1.3], "600 K": [1.2, 1.2, 1.3, 1.3], "900 K": [1.3, 1.3, 1.3, 1.3]}, "seebeck_mass_in_electron_masses": {"300 K": [1.9, 1.9, 1.9, 1.7], "600 K": [1.8, 1.8, 1.8, 1.7], "900 K": [1.8, 1.8, 1.8, 1.7]}, "highest_power_factor_over_relaxation_time_1e10_W_per_m_K2_s": {"300 K": 9.1, "600 K": 22, "900 K": 36}, "doping_at_that_power_factor_per_cm3": {"300 K": 2e+20, "600 K": 4e+20, "900 K": 7e+20}, "seebeck_coefficient_at_that_power_factor_microvolt_per_K": {"300 K": -140, "600 K": -151, "900 K": -152}, "gap_of_these_bands_eV": 4.12}, "ground_state": {"method": "r²SCAN", "program": "dft", "energy_above_hull_meV_per_atom": 0, "magnetic_order": "none"}, "notes_on_the_results": {"notes": ["The bands are r²SCAN's, corrected by a fit to HSE06's own levels at 80 k-points. Near the edges the fit misses a point that is left out of it by about 7 meV, on average.", "The bands have a gap of 4.12 eV, against a gap of 2.95 eV in r²SCAN with spin–orbit coupling.", "Within 0.3 eV of their bottom, the conduction bands have minima at a point near k = (0, 0.29, 0) (2 valleys). Here k is in the reciprocal axes of the conventional cell. Valleys with a barrier of under 15 meV between them count as one."]}, "run_times": {"this_property": ["r²SCAN+SOC single point with band energies, 5 runs (8 atoms, 72 k-points): from 5 s (bands at 55 k-points) to 14 s (bands at 30 k-points) on 16 vCPUs, summing to 51 s.", "r²SCAN+SOC single point with band energies (8 atoms, 72 k-points, bands at 12 k-points): 8 s on 4 vCPUs (AMD EPYC).", "Gaussian-process model of a hybrid's correction to the bands, 4 runs: 1 s each on 4 vCPUs (AMD EPYC), summing to 4 s.", "HSE06+SOC single point with band energies, 3 runs (8 atoms, 32 k-points, light settings): from 23 s (bands at 20 k-points) to 2.0 min (bands at 28 k-points) on 16 vCPUs, summing to 2.9 min.", "BoltzTraP2, band interpolation and Boltzmann transport (8 atoms, 6 bands, 178 irreducible k-points): 5 s on 4 vCPUs (AMD EPYC).", "BoltzTraP2, band interpolation and search for valleys (8 atoms, 6 bands, 178 irreducible k-points): 2 s on 4 vCPUs (AMD EPYC).", "Together these used 61 vCPU-minutes."]}}